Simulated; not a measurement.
{"film": "CoSi2", "face": "CoSi₂(110)", "precursor": "Co(CH2CHCH2)(CO)3", "co_reactants": ["SiH3Cl"], "about": "A calculated cycle of thermal atomic layer deposition (ALD), in growth on one face of the film itself, so it says nothing of nucleation on another material. Its values are calculated, and use a measurement only where they say so. The precursor and the process may never have been tried, and volatility wasn't calculated. * marks an adsorbed species, (g) a gas and (s) a solid. Formulas show which atoms are joined, and no multiple bonds.", "caveat": "In rev-vdW-DF2's tests of this slab with Cl, CO and an adatom, a finer k-mesh than the energies' moved an energy of adsorption by up to 0.03 eV (1.8%), a wider cell (where the site was the same) by 0.02 eV (1.3%), and more held layers by 0.03 eV (1.8%), where the percentages are of those energies' mean size.", "series": ["Thermal ALD on CoSi₂(110) with SiH3Cl, in which the metal's precursor changes", "Thermal ALD on CoSi₂(110) from Co(CH2CHCH2)(CO)3, in which the co-reactant changes", "Thermal ALD from Co(CH2CHCH2)(CO)3 and SiH3Cl, in which the film or its face changes"], "conditions": "Co(CH2CHCH2)(CO)3 at 10 Pa for 2 s, then SiH3Cl at 100 Pa for 10 s, each followed by 5 s in vacuum.", "method": {"slab": "The slab was cut from the crystal at rev-vdW-DF2's lattice (a = 5.349 Å), and is 7.6 Å thick, with its lowest 60% of atoms held and Co and Si outermost. In rev-vdW-DF2 its surface energy is 16% above that of the lowest face that was tried, (111), at chemical potentials midway between those of the film's equilibria with its two neighbouring solids.", "dft": "Plane-wave PAW DFT in our DFT code. Each adsorbed fragment and each step was calculated alone on a slab about 11 to 14 Å wide. Learned potentials proposed poses and paths, and rev-vdW-DF2 gave the structures and the adsorbates' harmonic vibrations. r²SCAN+rVV10, optB88-vdW and RPBE are single points on those. optB88-vdW is close kin to rev-vdW-DF2, so their agreement shows little. RPBE has no dispersion, and can leave a molecule unbound on those structures, which acts as a false barrier to its landing, so its kinetics means little for bulky precursors.", "network": "The steps were listed by rule: the loss of each ligand, the scissions of small fragments, chosen transfers of H and of ligands, and the ways to volatile products. A step outside that list may be faster. A metal complex or silane that any of our cycles doses is taken only in the pose in which it lands, even where a step makes it on the face. Some have a form that is lower by 0.2 to about 2 eV, so such a step can be far too slow. A larger ligand breaks down only by the one or two routes that a rough search with the learned potential PET-MAD found easiest, and takes H in one order. That choice matters: for one Ru precursor, adding other cycles' carbon fragments cut the growth 7 to 600 times, and the precursor's own deposition thousands of times.", "rates": "Harmonic transition-state theory, on the adsorbates' own modes less a saddle's lowest, with those under 50 cm⁻¹ raised to that, and ideal gases with their full entropy. There's no tunnelling, and equivalent paths count once. Diffusion and a molecule's landing in its adsorbed state are assumed to have no barrier. An atom joins or leaves a solid, with no barrier, as a bare adatom. On a flat face a lone one usually lies well above the solid, so the last ligand may leave more easily at a real step or island. A metal atom can also do so with one of the face's O, as at a kink, and in a further run with one halogen. Either can give etching, which may or may not be real. Where DFT's layers of a compound film's own elements, or of Al or Zn, gather into islands, atoms also pass straight between those and the solids, which can speed etching as well as growth, though a step's values are a lone adatom's. Other atoms first have to leave theirs.", "simulation": "Our own mean-field rate equations, with 15 sites a nm² and nothing fitted to measurements, ran from the clean face for up to 100 cycles. Residues can go on building up for thousands, so even a growth that isn't marked as still changing may later fall, or stop. By-products never return, one with a metal, Si or B but no C or H leaves no faster than its vapour pressure in that functional allows (where it isn't also a reactant, and the calculated solids and 100 Pa of O2 can make it up; RPBE's is often many powers of ten above the others', and can give false etching), and the face keeps its structure. In a cycle, residues stay on top and block the face, and a solid that their chemical potentials favour is only noted. The precursor was also run by itself, on the steps that all its cycles on this face share, and once more with its metal's carbides, nitrides, oxides and phosphides free to grow and one atomic layer of the film within reach. Any carbon of its own can also become graphite, with no barrier, in a third such run, and in no other. In those three its own O, and its N except on a nitride, are crowded as its other fragments are. No other solid has a surface of its own, so the model can miss the growth of an oxide that ends a real window. The cycles ended sooner only where they repeated exactly, or were very slow to integrate. Any others are marked as still changing if their deposit varied by over 5% plus 0.005 atoms a nm² in the last 30, unless they swing. A swing's mean can depend on the time steps. The metal and each calculated compound of the film's two elements can grow, with no barrier to nucleation or to mixing, though a bare metal atom reaches a compound only through its pure solid, and one atomic layer of the earlier film can react in each cycle, or in the whole of a reactant's run by itself. Many windows rest on that depth. Si or B that nothing takes up stays adsorbed, so its dose limits itself by assumption. Bare foreign adatoms that are under 1e-20 a site name no solid, unless the face also holds islands of them, or bare carbon chains.", "crowding": "A fragment's binding weakens as in DFT's layers of it, or of one with the same two or more atoms other than H, and steeply beyond the densest, which a small cell can make too sharp for a large ligand. Any other, and NH3, is raised by the layer's spreading pressure times its van der Waals footprint, and if it's volatile by at most its binding. Any attraction in DFT's layers is left out, unless single atoms gather into islands. A gas with a calculated vapour pressure counts as volatile above 1e-4 Pa, a sharp switch that can itself start or stop the growth. Only this cycle's own layers lend their curves, so another cycle on this face may crowd the same fragment differently. A molecule that may lie on top of the layer takes almost no room, so one that evaporates slowly can pile up past a layer. A metal complex's saddle is raised as its reactants are, and any other by the mean of its two sides. There are no hydrogen bonds between unlike species, so NH3 and H2O are hindered too much. In 5678 of our rev-vdW-DF2 calculations of a fragment or a saddle in a layer of another, made after this rule was chosen, the mean rise was 0.52 eV, and 0.80 eV by this rule, whose mean error was 0.50 eV (77% of the rises' mean size). 40% of those layers were of O, CO, Cl or F, and 75% on pure metals. A full layer can jam, since a step's products need their whole size in it, which can give a false lack of growth. Growth can be very sensitive to those sizes: making one residue 7% smaller cut one cycle's a hundredfold, and giving fragments that differ only in H their own sizes, in place of one, moved some onsets by over 200 K, in several functionals alike. The model also assumes that H crowds only H, that bare metal atoms crowd only each other, that a co-reactant's own O, N, halogen, Si, B, Al or Zn species crowd only each other (but for O beside a halide or oxide precursor), and that all the rest crowd each other. In DFT's layers those groups do crowd each other. The assumption stands in for a real layer's defects and for reactions on top of it, so the groups' amounts can add up to more than a real face holds. One further run has a single group. Where a layer was calculated in two cells, and its lone fragment binds more strongly in the wider one than in the narrower, that gain is left out, as is any smaller repulsion."}, "checks_against_measurements": ["This model missed our pass mark against published processes (70% of each outcome right, and temperatures within 50 K, better than guessing their median and 75% in order). So did an earlier version, whose cases guided its changes. It ran at its own doses, on flat faces, and is fitted to no case, but wasn't built blind to any. Growth counted, self-limited or not, at any temperature that the paper tried, unless one foreign solid stayed favoured. The figures are rev-vdW-DF2's. Its new cases are too few for a pass. Of 6 processes that grew the metal, it grew it in 3, but all of those are just old cases with one more dose. In 6 that grew an oxide or a nitride, it grew no metal, but nothing else either. For 7 precursors, its temperatures of decomposition were a mean 219 K from the published ones (42% of the absolute temperature; +162 K with its sign), or 120 K (23%; +40 K) if their carbon can become graphite, against 85 K for guessing their median. Many of the published ones are only upper bounds, and one is disputed. On the old cases, which are no test of the changes, it grew the metal in 19 of the 24 that did (RPBE in 4, and rev-vdW-DF2 in 2 if every adsorbate crowds every other), and wrongly in 3 of the 11 that didn't. It was off by 78 K (16%; +58 K) in 18 lowest reported temperatures of growth, against 47 K for guessing, and by 267 K (50%; +255 K) in 8 of decomposition, or 126 K (24%; +37 K) with graphite, against 86 K. Temperatures outside 50 to 650 °C count as those ends, and without graphite 9 of the 15 precursors didn't decompose below 650 °C. Most of the processes that grew the metal burn the ligands of Ru, Rh or Ir, and none confirms the model's growth from a chloride, or of a silicide or an aluminide.", "The model also missed our pass mark on published processes for Co, Cu, Ni, Pt, W and four nitrides, with no silicide or aluminide among them. They were listed beforehand, but the model was then changed after runs on closely related cycles, and a few weren't calculated. In rev-vdW-DF2 it grew the metal in 13 of 15 that did (7 if every adsorbate crowds every other, and 4 in RPBE), though two of those were only a Cu precursor's own decomposition. The count stayed at 13 until more of nitrogen's steps were added, which made it 14, but that came after these results had been seen, so the gain is no test. It grew the metal in just 2 of 12 more that had been set aside as poorer tests. It grew a conducting nitride in 2 of 10 that did, and only from 450 °C. Of 28 that gave an oxide, another nitride or nothing, it wrongly grew the conductor in 11 (4 with that crowding), and nothing in 14. With O₂ or O₃ as the only co-reactant, all 12 processes of Co, Cu, Ni and W really gave oxides, but it gave the metal in 7. It was off by a mean 122 K (23% of the absolute temperature; +89 K with its sign) in 11 lowest reported temperatures of growth, most of all on the nitrides, against 79 K for guessing their median. In 11 temperatures of decomposition, many only bounds and none on Cu or Ni, it was off by 264 K (51%; +264 K), or 135 K (26%; +84 K) with graphite, against 66 K. Those figures count as 650 °C the 2 that didn't grow below that, and the 7 that didn't decompose (1 with graphite).", "Against the tabulated enthalpies of 26 whole reactions of 12 precursors (halides, carbonyls and RuO₄), for each molecule of precursor, the mean absolute error was 1.57 eV (47% of the mean size) in rev-vdW-DF2, 1.59 (47%) in r²SCAN+rVV10, 1.94 (57%) in optB88-vdW and 1.76 (52%) in RPBE. Every one was too far uphill in every method, so the methods' spread doesn't show this error. VASP repeated three of them in all but RPBE, and was a further 0.05 to 0.36 eV uphill (2% to 13% of the error). In rev-vdW-DF2, 93 differences between them of over 0.3 eV (5.1 on average) were 15% off, and 95% had the right sign. So rev-vdW-DF2 missed our pass mark (0.5 eV and 15%). For 3 that burn two precursors' ligands, the mean absolute error was 5.53 eV (8.9% of the mean size) in rev-vdW-DF2, 4.46 (7.1%) in r²SCAN+rVV10, 5.67 (9.1%) in optB88-vdW and 4.88 (7.8%) in RPBE. So rev-vdW-DF2 missed our pass mark (the same).", "Against 15 barriers of small molecules on Ru, Rh, Ir and NiAl, derived from measurements (three are those of functionals that match molecular beams, one of them RPBE), the mean absolute error was 0.41 eV (46% of the mean size) in rev-vdW-DF2, 0.50 (55%) in r²SCAN+rVV10, 0.35 (39%) in optB88-vdW and 0.16 (18%) in RPBE. On average rev-vdW-DF2 put the 7 from the gas 0.56 eV (77%) too low, the 5 splittings on the surface 0.29 eV (31%) too low and the 3 recombinations 0.28 eV (22%) too high. In rev-vdW-DF2, 29 differences between them of over 0.2 eV (0.87 on average) were 58% off, and 86% had the right sign. So rev-vdW-DF2 missed our pass mark (0.2 eV and 25%, with differences under 50% off and 85% right in sign). RPBE met it. Trends between faces are barely tested. No measured case had a halogen, a precursor or a large ligand, or was on Mo or a silicide.", "Against 9 binding energies of H, O and small molecules on Ru, Rh and Ir, derived from measurements, the mean absolute error was 0.33 eV (29% of the mean size) in rev-vdW-DF2, 0.49 (43%) in r²SCAN+rVV10, 0.33 (29%) in optB88-vdW and 0.29 (25%) in RPBE. In rev-vdW-DF2, all of them were too strong. RPBE's error is mostly that of NH₃ and two alkanes, which it binds too weakly or not at all. In rev-vdW-DF2, 7 differences between them of over 0.2 eV (0.61 on average) were 25% off, and 100% had the right sign. So rev-vdW-DF2 missed our pass mark (0.2 eV and 25%, with differences under 50% off and 85% right in sign). Trends between faces are barely tested. No measured case had a halogen, a precursor or a large ligand, or was on Mo or a compound."], "this_network": {"fragments": 75, "steps": {"with a saddle": 107, "with no saddle on their lowest proposed path": 3, "with an estimated top": 4, "dropped, since a fragment of theirs falls apart by itself": 2}, "layers": 17}, "how_steps_are_given": "Each functional's list is the reaction energy and the barrier (electronic, in eV), and log10 of the rate constant per second at 200, 300 and 400 °C. All are for the bare face, and count from reactants that lie apart, so crowding changes them. A rate is the constant times each reactant's coverage, and a landing's is for one site at its dose's pressure. The bonds and the prefactor are rev-vdW-DF2's, and the prefactor goes with the electronic barrier at 300 °C. The lists of fastest steps rank only scissions, chosen transfers and desorption, and not additions or most other reverse steps, which may be faster.", "cycle": {"simulation": "rev-vdW-DF2's at 400 °C", "outcome": "no growth of CoSi2, with solid SiC favoured", "route": "A closed route for one unit of film, which doesn't run at any useful rate. It's pieced together from the commonest steps in any of that simulation's cycles, with a preference for taking up a co-reactant and for ordinary by-products.", "net": {"reaction": "Co(CH2CHCH2)(CO)3(g) + 4 SiH3Cl(g) → CoSi2(s) + CH3CHCH2(g) + 2 SiCl2(g) + 3 CO(g) + 11/2 H2(g)", "electronic energy, and free energy at 200, 300 and 400 °C with each gas at 1 bar, in eV": {"rev-vdW-DF2": [2.87, -1.45, -2.27, -3.09], "r²SCAN+rVV10": [3.66, -0.66, -1.48, -2.3], "optB88-vdW": [3.13, -1.19, -2.01, -2.83], "RPBE": [2.88, -1.44, -2.26, -3.08]}, "agreement": "The functionals agree on the sign at 300 °C, where they differ by up to 0.79 eV, or 39% of its mean size.", "by_other_methods": {"about": "Enthalpy at 298 K, partly from measurement. The gases and the solid's free atoms are in each method, in Gaussians, with rev-vdW-DF2's vibrations. The atoms condense by their elements' measured enthalpies of sublimation (CRC Handbook, 2000), and a compound forms from its elements in rev-vdW-DF2. It has no spin–orbit coupling, whose lowering of a heavy atom would put deposition further downhill. No rate or simulation uses it. Against the tabulated enthalpies of 12 reductions of gaseous halides and oxides by H₂, the mean absolute error was 0.46 eV (20% of the mean size) in ωB97M-V, 0.55 (23%) in ωB97M(2) and 0.35 (15%) in CCSD(T). So ωB97M-V missed our pass mark (0.5 eV and 15%). On the 26 reactions by which the slabs' methods were checked, the mean absolute error was 0.72 eV (21% of the mean size) in ωB97M-V, 0.85 (25%) in ωB97M(2) and 0.32 (9.4%) in CCSD(T). On the 3 that burn ligands, the mean absolute error was 1.68 eV (2.7% of the mean size) in ωB97M-V, 1.68 (2.7%) in ωB97M(2) and 0.32 (2.1%) in CCSD(T) (on the 1 that gave a value). No scored case had Rh or Ir. The double hybrid ωB97M(2) can break down on Ni and Co complexes: it gives 4.0 eV for Ni(CO)4 → Ni + 4 CO, over twice CCSD(T)'s 1.9. No scored case had Co.", "enthalpy_at_25_°C_eV": {"ωB97M-V": 0.61, "ωB97M(2)": 4.46}}}, "doses": [{"dose": "Co(CH2CHCH2)(CO)3", "sum": "Co(CH2CHCH2)(CO)3(g) + CH* + 2 Si* → CoSi2(s) + CH3CHCH2(g) + 3 CO(g) + 1/2 C2*", "steps": [{"step": "Co(CH2CHCH2)(CO)3(g) → Co(CH2CHCH2)(CO)3*", "rev-vdW-DF2": [-0.53, 0.0, 3.8, 3.7, 3.4], "r²SCAN+rVV10": [-0.64, 0.0, 3.8, 3.7, 3.7], "optB88-vdW": [-0.67, 0.0, 3.8, 3.7, 3.7], "RPBE": [0.31, 0.31, -4.2, -3.4, -2.8]}, {"step": "Co(CH2CHCH2)(CO)3* → Co(CO)3* + CH2CHCH2*", "note": "Its top isn't a converged saddle, but is held where a learned potential's was. In DFT further bonds parted beyond its top.", "rev-vdW-DF2": [-2.6, 0.1, 11.2, 11.4, 11.5], "r²SCAN+rVV10": [-3.02, 0.14, 10.8, 11.0, 11.2], "optB88-vdW": [-2.37, 0.09, 11.3, 11.4, 11.6], "RPBE": [-2.06, 0.0, 12.2, 12.2, 12.2], "log10_prefactor": 12.3}, {"step": "Co(CO)3* → Co(CO)2* + CO*", "rev-vdW-DF2": [-0.3, 0.31, 9.8, 10.4, 10.8], "r²SCAN+rVV10": [-0.3, 0.44, 8.4, 9.2, 9.7], "optB88-vdW": [-0.36, 0.28, 10.1, 10.6, 10.9], "RPBE": [-0.39, 0.3, 9.9, 10.4, 10.8], "bonds_at_the_saddle": "Co–C 2.16 Å", "log10_prefactor": 13.1}, {"step": "Co(CO)2* → Co(CO)* + CO*", "note": "Its lowest proposed path had no saddle. Any further barrier is the height of a pose on that path over the lowest one.", "rev-vdW-DF2": [-1.37, 0.12, 12.2, 12.5, 12.7], "r²SCAN+rVV10": [-1.51, 0.19, 11.4, 11.8, 12.1], "optB88-vdW": [-1.23, 0.22, 11.1, 11.6, 11.9], "RPBE": [-1.32, 0.22, 11.1, 11.6, 12.0], "log10_prefactor": 13.5}, {"step": "Co(CO)* → Co* + CO*", "rev-vdW-DF2": [-0.18, 0.56, 6.8, 7.8, 8.5], "r²SCAN+rVV10": [-0.1, 0.66, 5.8, 7.0, 7.8], "optB88-vdW": [-0.23, 0.59, 6.5, 7.6, 8.3], "RPBE": [-0.23, 0.62, 6.2, 7.3, 8.1], "bonds_at_the_saddle": "Co–C 2.11 Å", "log10_prefactor": 12.7}, {"step": "CO* → CO(g)", "times": "3", "rev-vdW-DF2": [1.72, 1.72, -1.8, 1.2, 3.3], "r²SCAN+rVV10": [1.85, 1.85, -3.2, 0.1, 2.4], "optB88-vdW": [1.71, 1.71, -1.7, 1.3, 3.4], "RPBE": [1.39, 1.39, 1.7, 4.1, 5.8], "log10_prefactor": 16.3}, {"step": "CH* → C* + H*", "rev-vdW-DF2": [0.91, 1.78, -4.4, -1.2, 0.9], "r²SCAN+rVV10": [0.86, 1.88, -5.4, -2.1, 0.2], "optB88-vdW": [0.91, 1.8, -4.6, -1.4, 0.8], "RPBE": [0.96, 1.86, -5.2, -1.9, 0.4], "bonds_at_the_saddle": "C–H 1.75 Å", "log10_prefactor": 14.4}, {"step": "CH2CHCH2* + H* → CH3CHCH2*", "rev-vdW-DF2": [-0.42, 0.43, 8.5, 9.3, 9.9], "r²SCAN+rVV10": [-0.21, 0.56, 7.2, 8.2, 9.0], "optB88-vdW": [-0.59, 0.44, 8.4, 9.2, 9.8], "RPBE": [-0.62, 0.4, 8.9, 9.6, 10.2], "bonds_at_the_saddle": "C–H 1.52 Å", "log10_prefactor": 13.1}, {"step": "CH3CHCH2* → CH3CHCH2(g)", "rev-vdW-DF2": [1.36, 1.36, 4.1, 6.5, 8.1], "r²SCAN+rVV10": [1.53, 1.53, 2.3, 5.0, 6.8], "optB88-vdW": [1.45, 1.45, 3.2, 5.7, 7.5], "RPBE": [0.61, 0.61, 12.1, 13.1, 13.1], "log10_prefactor": 18.4}, {"step": "2 C* → C2*", "times": "1/2", "rev-vdW-DF2": [-0.64, 0.95, 3.5, 5.2, 6.4], "r²SCAN+rVV10": [-0.49, 1.35, -0.8, 1.7, 3.5], "optB88-vdW": [-0.66, 4.1, 5.7, 6.9], "RPBE": [-0.55, 1.14, 1.5, 3.6, 5.0], "bonds_at_the_saddle": "C–C 2.17 Å", "log10_prefactor": 13.6}, {"step": "Co* → Co(s)", "reaction_energy_eV": {"rev-vdW-DF2": 1.18, "r²SCAN+rVV10": 1.08, "optB88-vdW": 1.07, "RPBE": 1.26}}, {"step": "1/2 Co(s) + Si* → 1/2 CoSi2(s)", "times": "2", "reaction_energy_eV": {"rev-vdW-DF2": -0.68, "r²SCAN+rVV10": -0.55, "optB88-vdW": -0.61, "RPBE": -0.56}}]}, {"dose": "SiH3Cl", "sum": "4 SiH3Cl(g) + 1/2 C2* → 2 SiCl2(g) + 11/2 H2(g) + CH* + 2 Si*", "steps": [{"step": "SiH3Cl(g) → SiH3Cl*", "times": "4", "rev-vdW-DF2": [-0.44, 0.0, 5.0, 5.0, 4.9], "r²SCAN+rVV10": [-0.51, 0.0, 5.0, 5.0, 4.9], "optB88-vdW": [-0.49, 0.0, 5.0, 5.0, 4.9], "RPBE": [0.16, 0.16, 0.3, 0.9, 1.3]}, {"step": "SiH3Cl* → SiH2Cl* + H*, with no saddle by assumption", "times": "4", "note": "Many starts of SiH3Cl* fell apart as they relaxed on the learned potential PET-MAD, so the simulation lets it split and rejoin with no saddle, beside any path that has one. DFT didn't test that.", "reaction_energy_eV": {"rev-vdW-DF2": -0.92, "r²SCAN+rVV10": -1.23, "optB88-vdW": -0.77, "RPBE": -0.81}}, {"step": "SiH2Cl* → SiHCl* + H*", "times": "4", "rev-vdW-DF2": [0.05, 0.11, 12.4, 12.6, 12.7], "r²SCAN+rVV10": [0.01, 0.17, 11.8, 12.1, 12.3], "optB88-vdW": [0.07, 0.11, 12.4, 12.6, 12.7], "RPBE": [0.03, 0.05, 13.0, 13.1, 13.1], "bonds_at_the_saddle": "Si–H 2.24 Å", "log10_prefactor": 13.6}, {"step": "SiHCl* → SiCl* + H*", "times": "4", "rev-vdW-DF2": [-0.46, 0.03, 13.0, 13.0, 13.0], "r²SCAN+rVV10": [-0.69, 0.0, 13.0, 13.1, 13.1], "optB88-vdW": [-0.3, 0.14, 11.8, 12.0, 12.2], "RPBE": [-0.51, 0.0, 13.0, 13.1, 13.1], "bonds_at_the_saddle": "Si–H 2.16 Å", "log10_prefactor": 13.3}, {"step": "SiCl* → Cl* + Si*", "times": "2", "rev-vdW-DF2": [0.43, 0.95, 2.8, 4.5, 5.8], "r²SCAN+rVV10": [0.47, 1.23, -0.3, 2.0, 3.6], "optB88-vdW": [0.31, 0.86, 3.8, 5.4, 6.5], "RPBE": [0.6, 1.21, 0.0, 2.2, 3.8], "bonds_at_the_saddle": "Si–Cl 2.77 Å", "log10_prefactor": 12.9}, {"step": "SiCl* + Cl* → SiCl2*", "times": "2", "rev-vdW-DF2": [0.48, 0.82, 4.3, 5.8, 6.9], "r²SCAN+rVV10": [0.7, 1.01, 2.3, 4.2, 5.5], "optB88-vdW": [0.32, 0.79, 4.6, 6.1, 7.1], "RPBE": [0.48, 0.82, 4.3, 5.8, 6.9], "bonds_at_the_saddle": "Si–Cl 2.61 Å", "log10_prefactor": 13.1}, {"step": "SiCl2* → SiCl2(g)", "times": "2", "rev-vdW-DF2": [2.17, 2.17, -5.4, -1.6, 1.0], "r²SCAN+rVV10": [2.61, 2.61, -10.1, -5.4, -2.2], "optB88-vdW": [2.15, 2.15, -5.2, -1.4, 1.2], "RPBE": [1.51, 1.51, 1.6, 4.2, 6.0], "log10_prefactor": 17.5}, {"step": "C2* → 2 C*", "times": "1/2", "rev-vdW-DF2": [0.64, 1.59, -3.5, -0.6, 1.4], "r²SCAN+rVV10": [0.49, 1.84, -6.2, -2.8, -0.5], "optB88-vdW": [0.66, 1.55, -3.1, -0.3, 1.7], "RPBE": [0.55, 1.69, -4.5, -1.5, 0.7], "bonds_at_the_saddle": "C–C 2.17 Å", "log10_prefactor": 13.3}, {"step": "C* + H* → CH*", "rev-vdW-DF2": [-0.91, 0.87, 4.3, 5.9, 7.0], "r²SCAN+rVV10": [-0.86, 1.02, 2.8, 4.7, 6.0], "optB88-vdW": [-0.91, 4.2, 5.8, 6.9], "RPBE": [-0.96, 0.9, 4.0, 5.7, 6.8], "bonds_at_the_saddle": "C–H 1.75 Å", "log10_prefactor": 13.6}, {"step": "2 H* → H2*", "times": "11/2", "rev-vdW-DF2": [0.13, 0.34, 10.7, 11.4, 11.8], "r²SCAN+rVV10": [0.29, 0.49, 9.2, 10.1, 10.7], "optB88-vdW": [0.09, 0.34, 10.7, 11.4, 11.8], "RPBE": [0.07, 0.31, 11.1, 11.7, 12.1], "bonds_at_the_saddle": "H–H 1.38 Å", "log10_prefactor": 14.4}, {"step": "H2* → H2(g)", "times": "11/2", "rev-vdW-DF2": [0.39, 0.39, 11.3, 11.8, 12.2], "r²SCAN+rVV10": [0.52, 0.52, 9.9, 10.7, 11.2], "optB88-vdW": [0.36, 0.36, 11.6, 12.1, 12.4], "RPBE": [0.22, 0.22, 13.0, 13.1, 13.1], "log10_prefactor": 15.3}]}]}, "competing_reactions": {"fastest_steps_of_each_reactant_and_ligand": {"Co(CH2CHCH2)(CO)3*": [{"step": "Co(CH2CHCH2)(CO)3* → Co(CH2CHCH2)(CO)3(g)", "rev-vdW-DF2": [0.53, 0.53, 12.1, 12.9, 13.1], "r²SCAN+rVV10": [0.64, 0.64, 10.9, 11.9, 12.6], "optB88-vdW": [0.67, 0.67, 10.6, 11.6, 12.4], "RPBE": [-0.31, 0.0, 13.0, 13.1, 13.1], "log10_prefactor": 17.6}, {"step": "Co(CH2CHCH2)(CO)3* → Co(CO)3* + CH2CHCH2*", "values": "as above"}, {"step": "Co(CH2CHCH2)(CO)3* → Co(CH2CHCH)(CO)3* + H*", "rev-vdW-DF2": [-1.52, 0.1, 11.2, 11.1, 11.0], "r²SCAN+rVV10": [-2.07, 0.0, 13.0, 13.1, 13.0], "optB88-vdW": [-1.25, 0.36, 8.4, 8.8, 9.1], "RPBE": [-0.62, 1.09, 0.7, 2.4, 3.7], "bonds_at_the_saddle": "C–H 1.69 Å", "log10_prefactor": 12.0}], "SiH3Cl*": [{"step": "SiH3Cl* → SiH3Cl(g)", "rev-vdW-DF2": [0.44, 0.44, 11.3, 11.9, 12.3], "r²SCAN+rVV10": [0.51, 0.51, 10.5, 11.3, 11.7], "optB88-vdW": [0.49, 0.49, 10.8, 11.5, 11.9], "RPBE": [-0.16, 0.0, 13.0, 13.1, 13.1], "log10_prefactor": 15.7}, {"step": "SiH3Cl* → SiH2Cl* + H*", "rev-vdW-DF2": [-0.92, 0.06, 11.6, 11.6, 11.7], "r²SCAN+rVV10": [-1.23, 0.08, 11.4, 11.5, 11.5], "optB88-vdW": [-0.77, 0.05, 11.7, 11.7, 11.8], "RPBE": [-0.81, 0.05, 11.7, 11.7, 11.8], "bonds_at_the_saddle": "Si–H 1.51 Å", "log10_prefactor": 12.2}, {"step": "SiH3Cl* → SiH3* + Cl*", "rev-vdW-DF2": [-0.94, 0.48, 7.8, 8.7, 9.3], "r²SCAN+rVV10": [-1.18, 0.43, 8.3, 9.1, 9.6], "optB88-vdW": [-0.81, 0.56, 7.0, 8.0, 8.7], "RPBE": [-0.76, 0.65, 6.0, 7.2, 8.0], "bonds_at_the_saddle": "Si–Cl 2.19 Å", "log10_prefactor": 12.9}], "CH2CHCH2*": [{"step": "CH2CHCH2* → CH2CHCH* + H*", "rev-vdW-DF2": [-0.18, 0.66, 6.3, 7.4, 8.2], "r²SCAN+rVV10": [-0.31, 0.62, 6.8, 7.8, 8.5], "optB88-vdW": [-0.17, 0.7, 5.9, 7.0, 7.9], "RPBE": [-0.08, 0.73, 5.6, 6.8, 7.7], "bonds_at_the_saddle": "C–H 1.18 Å", "log10_prefactor": 13.2}], "CO*": [{"step": "CO* → CO(g)", "values": "as above"}, {"step": "CO* → C* + O*", "rev-vdW-DF2": [-0.12, 2.06, -9.5, -5.8, -3.2], "r²SCAN+rVV10": [-0.36, 2.14, -10.3, -6.5, -3.8], "optB88-vdW": [-0.15, 2.07, -9.5, -5.8, -3.2], "RPBE": [0.16, 2.39, -13.0, -8.6, -5.6], "bonds_at_the_saddle": "C–O 1.78 Å", "log10_prefactor": 12.4}]}, "the_precursor_alone": {"about": "One dose and purge of the precursor on the clean face at 400 °C, in rev-vdW-DF2's simulation.", "gases_given_off_less_taken_up_per_nm2": {"CO(g)": 11, "H2(g)": 3.6, "Co(CH2CHCH2)(CO)3(g)": -3.6, "C2H2(g)": 0.0073}, "left_on_each_nm2": {"Si*": 5.1, "Co*": 4.0, "CHCHCH*": 3.6}, "one_of_its_routes": "Co(CH2CHCH2)(CO)3(g) → Co* + CHCHCH* + 3 CO(g) + H2(g)", "steps": [{"step": "Co(CH2CHCH2)(CO)3(g) → Co(CH2CHCH2)(CO)3*", "values": "as above"}, {"step": "Co(CH2CHCH2)(CO)3* → Co(CO)3* + CH2CHCH2*", "values": "as above"}, {"step": "Co(CO)3* → Co(CO)2* + CO*", "values": "as above"}, {"step": "Co(CO)2* → Co(CO)* + CO*", "values": "as above"}, {"step": "CH2CHCH2* → CH2CHCH* + H*", "values": "as above"}, {"step": "CH2CHCH* → CHCHCH* + H*", "rev-vdW-DF2": [-0.37, 5.2, 6.7, 7.7], "r²SCAN+rVV10": [-0.55, 0.87, 5.4, 6.8, 7.8], "optB88-vdW": [-0.32, 0.97, 4.4, 6.0, 7.1], "RPBE": [-0.28, 0.92, 4.9, 6.4, 7.5], "bonds_at_the_saddle": "C–H 1.77 Å", "log10_prefactor": 14.5}, {"step": "Co(CO)* → Co* + CO*", "values": "as above"}, {"step": "CO* → CO(g)", "times": "3", "values": "as above"}, {"step": "2 H* → H2*", "values": "as above"}, {"step": "H2* → H2(g)", "values": "as above"}]}, "by_thermodynamics": {"about": "Each reactant's most favourable overall reaction by itself or with the film, whatever its rate, among the calculated solids and this network's gases, by rev-vdW-DF2's free energy at 300 °C.", "Co(CH2CHCH2)(CO)3": {"reaction": "17/2 CoSi2(s) + Co(CH2CHCH2)(CO)3(g) → 19/2 CoSi(s) + 3/2 SiO2(s) + 6 SiC(s) + 5/2 H2(g)", "electronic energy, and free energy at 200, 300 and 400 °C with each gas at 1 bar, in eV": {"rev-vdW-DF2": [-11.69, -11.76, -11.69, -11.6], "r²SCAN+rVV10": [-12.51, -12.58, -12.5, -12.42], "optB88-vdW": [-12.02, -12.09, -12.01, -11.93], "RPBE": [-8.55, -8.62, -8.55, -8.46]}, "agreement": "The functionals agree on the sign at 300 °C, where they differ by up to 3.95 eV, or 35% of its mean size."}, "SiH3Cl": {"reaction": "SiH3Cl(g) → 3/4 Si(s) + 1/4 SiCl4(g) + 3/2 H2(g)", "electronic energy, and free energy at 200, 300 and 400 °C with each gas at 1 bar, in eV": {"rev-vdW-DF2": [-0.21, -0.53, -0.59, -0.65], "r²SCAN+rVV10": [-0.18, -0.5, -0.56, -0.62], "optB88-vdW": [-0.17, -0.5, -0.56, -0.62], "RPBE": [-0.01, -0.33, -0.39, -0.45]}, "agreement": "The functionals agree on the sign at 300 °C, where they differ by up to 0.20 eV, or 38% of its mean size."}}, "decomposition_in_the_gas": {"method": "Single points in Gaussian bases in our DFT code, on PBE0-D3(BJ) structures, for the single steps that a search with the learned potential OrbMol-v2 found likeliest. Saddles have transition-state theory's rates, and bonds that break without one a ceiling, from rejoining at every collision. The rates are for 10 Pa of the vapour in 100 Pa of N2, and are forward ones alone, so less is lost where the products rejoin. Surfaces, chains and routes of several steps aren't counted, and can be far faster. Against 5 measured rates of silanes' and aluminium alkyls' eliminations at high pressure, the rates were off by a mean factor of 18.1 in ωB97M-V, 19.8 in PBE0-D3(BJ) and 86.0 in r²SCAN-D4. As free-energy barriers, in ωB97M-V, 8 differences between them of over 0.2 eV (0.68 on average) were 29% off, and 100% had the right sign. So ωB97M-V missed our pass mark (tenfold, with differences under 50% off and 85% right in sign). No transition metal's rate was checked, nor the slowing at low pressure. These rates aren't in the simulation.", "Co(CH2CHCH2)(CO)3": {"fastest_at_400_°C": "Co(CH2CHCH2)(CO)3 → Co(CH2CHCH2)(CO)2 + CO", "log10 of a ceiling on the calculated channels' forward rate per second at 200, 300 and 400 °C": {"ωB97M-V": [5.6, 6.3, 6.6], "PBE0-D3(BJ)": [4.8, 5.8, 6.3], "r²SCAN-D4": [3.1, 4.9, 5.8], "ωB97M(2)": [0.8, 3.6, 5.1], "CCSD(T)": [4.6, 5.7, 6.3]}}, "SiH3Cl": {"fastest_at_400_°C": "SiH3Cl → SiHCl + H2", "log10 of the calculated channels' forward rate per second at 200, 300 and 400 °C": {"ωB97M-V": [-16.1, -11.2, -7.7], "PBE0-D3(BJ)": [-14.9, -10.2, -6.9], "r²SCAN-D4": [-14.4, -9.8, -6.6], "ωB97M(2)": [-17.2, -12.1, -8.5], "CCSD(T)": [-16.5, -11.5, -8.0]}}}}, "simulated_growth": {"about": "Simulated every 25 °C. Growth is the metal's atoms a nm² in the last cycle, and counts from 0.15. It's unlimited, as in chemical vapour deposition, if it's over 30 or if a dose of the precursor by itself still deposits over a quarter as much after 200 to 1,900 s of it, on the shared steps, which lack any traps or routes that this cycle's add. That deposit may then still be changing, by tenfold or more. What one reactant deposits otherwise is named at about that share, and etching is a net loss of the metal. Such rates assume an endless supply of gas. Self-limited growth needn't be saturated, since the cycle may clear the residues that stop a reactant by itself. A window is where growth is self-limited, the metal's share of the deposit is within 9 at.% of the film's, the precursor doesn't go on depositing with its residues, and no foreign solid is named. One is named only if it's favoured at the end of every dose (in unlimited growth, of the precursor's), among the elements and the incomplete set of compounds, nearly all binary, that were calculated. The face also has to hold over one atom a nm² of each of its foreign elements, even if only in whole ligands, so a solid may be favoured within a window too. Of several, the one that gains most for each of its atoms is named, though another may be more stable. All four functionals put every checked deposition from a halide, a carbonyl or RuO4 too far uphill, by about half of its enthalpy's mean size, so a lack of growth, or etching, may be false even where they agree.", "doubt": "The precursor's carbon has no sink in the model's main runs, so any that stays shuts the face, and limits the growth by assumption. A lack of deposition by the precursor alone, or a window's upper end, is therefore no sign that it's stable. In the other limit, if its carbon can also become graphite with no barrier, which may be too easy, the precursor alone first goes on depositing at 475 °C in rev-vdW-DF2. Only bare C atoms and chains become graphite, so any other fragments can jam the face, and delay that by over 100 K. Near or below the simulated amounts of SiCl*, DFT's layers rebuild the face or react, so their saturation is unsure, and a real face may go on reacting.", "rev-vdW-DF2": {"outcomes": {"50 °C": "no growth of CoSi2", "75 to 100 °C": "no growth of CoSi2, with solid C favoured", "125 °C": "no growth of CoSi2, with solid SiC favoured", "150 to 175 °C": "no growth of CoSi2, with solid C favoured", "200 to 650 °C": "no growth of CoSi2, with solid SiC favoured"}, "°C": [100, 150, 200, 250, 300, 350, 400], "Co in a cycle": [0, 0, 0, 0, 0, 0, 0.0085], "Si in a cycle": [0, 0, 0, 0, 0, 0, 0.017], "Co from the precursor alone, with no sink for its carbon": [0, 0, 0, 0, 0, 0, 0], "Co from the precursor alone, if its residues can form solids, and its carbon graphite, with no barrier": [0, 0, 0, 0, 0, 0, 0], "still_changing_in_the_last_cycle": "425 to 475 °C", "earlier_cycles_that_did_grow_where_the_last_doesn't,_if_ten_or_more": {"250 °C": 11, "275 °C": 10}, "C left in broken ligands by its first dose": [3.6, 4.2, 6.7, 10, 10, 11, 11], "at_400_°C_where_the_cycles_give_no_growth": {"left_on_each_nm2": {"Si*": 16, "CHCHCH*": 4.4, "C2*": 0.7}, "most_limiting_step": "None was confirmed. Making CHCHCH* → C2H2* + CH* ten times faster both ways raises the growth a few cycles later from 0.0085 to 0.15, the most of 23 tried that pile up no residue, but that gain fades. Over the last 20 of 200 more cycles the mean growth is 0.0085 with that haste, and 0.0069 without. No other step was followed so long."}}, "r²SCAN+rVV10": {"outcomes": {"50 to 75 °C": "no growth of CoSi2", "100 to 200 °C": "no growth of CoSi2, with solid C favoured", "225 to 650 °C": "no growth of CoSi2, with solid SiC favoured"}, "°C": [100, 150, 200, 250, 300, 350, 400], "Co in a cycle": [0, 0, 0, 0, 0, 0, 0], "Si in a cycle": [0, 0, 0, 0, 0, 0, 0], "Co from the precursor alone, with no sink for its carbon": [0, 0, 0, 0, 0, 0, 0], "Co from the precursor alone, if its residues can form solids, and its carbon graphite, with no barrier": [0, 0, 0, 0, 0, 0, 0], "still_changing_in_the_last_cycle": "500 to 550 °C", "C left in broken ligands by its first dose": [6.5, 8.2, 11, 14, 15, 15, 15], "at_400_°C_where_the_cycles_give_no_growth": {"left_on_each_nm2": {"Si*": 16, "CHCHCH*": 5.0}, "most_limiting_step": "CHCHCH* → C2H2* + CH*, in the dose and purge of SiH3Cl. Its barrier on the bare face is 2.32 eV. Made ten times faster both ways, it raises the growth a few cycles later from 0.00015 to 0.0017, the most of 23 tried that pile up no residue. Over the last 20 of 200 more cycles the mean growth is 0.0016 with that haste, and 0.00015 without."}}, "optB88-vdW": {"outcomes": {"50 °C": "no growth of CoSi2, with solid SiC favoured", "75 °C": "no growth of CoSi2, with solid C favoured", "100 to 375 °C": "no growth of CoSi2, with solid SiC favoured", "400 to 425 °C": "no growth of CoSi2, with solid C favoured", "450 to 650 °C": "no growth of CoSi2, with solid SiC favoured"}, "°C": [100, 150, 200, 250, 300, 350, 400], "Co in a cycle": [0, 0, 0, 0, 0, 0, 0.027], "Si in a cycle": [0, 0, 0, 0, 0, 0, 0.054], "Co from the precursor alone, with no sink for its carbon": [0.0089, 0.013, 0, 0, 0, 0, 0], "Co from the precursor alone, if its residues can form solids, and its carbon graphite, with no barrier": [0.0089, 0.013, 0, 0, 0, 0, 0], "still_changing_in_the_last_cycle": "100 and 400 to 450 °C", "C left in broken ligands by its first dose": [3.4, 5.3, 9.8, 10, 10, 10, 11], "at_400_°C_where_the_cycles_give_no_growth": {"left_on_each_nm2": {"Si*": 15, "CHCHCH*": 3.8, "C2*": 1.6}, "most_limiting_step": "None was confirmed. Making CHCHCH* → C2H2* + CH* ten times faster both ways raises the growth a few cycles later from 0.026 to 0.25, the most of 24 tried that pile up no residue, but that gain fades. Over the last 20 of 200 more cycles the mean growth is 0.0021 with that haste, and 0.014 without. No other step was followed so long."}}, "RPBE": {"outcomes": {"50 to 475 °C": "no growth of CoSi2", "500 to 650 °C": "no growth of CoSi2, with solid C favoured"}, "°C": [100, 150, 200, 250, 300, 350, 400], "Co in a cycle": [0, 0, 0, 0, 0, 0, 0], "Si in a cycle": [0.0077, 0.008, 0, 0, 0, 0, 0.0083], "Co from the precursor alone, with no sink for its carbon": [0, 0, 0, 0, 0, 0, 0], "Co from the precursor alone, if its residues can form solids, and its carbon graphite, with no barrier": [0, 0, 0, 0, 0, 0, 0], "still_changing_in_the_last_cycle": "100, 150 and 575 to 600 °C", "C left in broken ligands by its first dose": [0, 0, 0, 0, 0, 0.008, 0.014], "at_400_°C_where_the_cycles_give_no_growth": {"left_on_each_nm2": {"Si*": 15, "C2*": 0.19}, "most_limiting_step": "The face is still slowly filling with C, of which the doses remove less than they bring."}}, "rev-vdW-DF2, if every adsorbate crowds every other": {"50 to 100 °C": "no growth of CoSi2, with solid SiO2 favoured", "125 to 200 °C": "no growth of CoSi2", "225 to 275 °C": "no growth of CoSi2, with solid SiC favoured", "300 to 400 °C": "no growth of CoSi2, with solid C favoured", "425 to 475 °C": "no growth of CoSi2", "500 to 650 °C": "no growth of CoSi2; the precursor by itself deposits more if its residues can form Co3C (which is unstable to its elements at 300 °C, and so stands for an impure film)"}, "rev-vdW-DF2, if a metal atom can join or leave the film with one halogen, as at a kink": {"50 °C": "no growth of CoSi2", "75 to 100 °C": "no growth of CoSi2, with solid C favoured", "125 °C": "no growth of CoSi2, with solid SiC favoured", "150 to 175 °C": "no growth of CoSi2, with solid C favoured", "200 to 650 °C": "no growth of CoSi2, with solid SiC favoured"}}, "one_simulated_cycle": {"about": "Cycle 100 of rev-vdW-DF2's simulation at 400 °C, on each nm². Only the largest amounts are given.", "doses": [{"dose": "Co(CH2CHCH2)(CO)3", "gases_given_off_less_taken_up": {"CO(g)": 0.026, "H2(g)": 0.01, "Co(CH2CHCH2)(CO)3(g)": -0.0085}, "left_after_its_purge": {"Si*": 16, "CHCHCH*": 4.4, "C2*": 0.7}, "change_in_solids": {}}, {"dose": "SiH3Cl", "gases_given_off_less_taken_up": {"H2(g)": 0.056, "SiH3Cl(g)": -0.034, "SiCl2(g)": 0.016, "C2H2(g)": 0.0097}, "left_after_its_purge": {"Si*": 16, "CHCHCH*": 4.4, "C2*": 0.7}, "change_in_solids": {}}]}, "simulated_window_up_to_400_°C": {"rev-vdW-DF2": "none", "r²SCAN+rVV10": "none", "optB88-vdW": "none", "RPBE": "none", "agreement": "No functional has one.", "rev-vdW-DF2, if every adsorbate crowds every other": "none", "rev-vdW-DF2, if a metal atom can join or leave the film with one halogen, as at a kink": "none"}}